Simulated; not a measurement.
{"formula": "LaIrZnAl", "space_group": "R3m", "property": "Mössbauer parameters", "of": {"nucleus": "193Ir"}, "method": {"name": "r²SCAN", "program": "dft", "known_error": "These runs use the DFT code's usual PAW data, as the ground state did."}, "notes": ["The hyperfine field rests on the calculated magnetic order, leaves out its orbital and dipolar parts, which can be as large, and isn't given as a value. It has hardly been tested at this nucleus, and may be several times off.", "Spin–orbit coupling is left out, which can move the gradients at and beside Ir. In our tests it moved some heavy elements' by next to nothing, and Bi's in Bi₂Se₃ by over half.", "The gradients are those of the magnetic state, whose order, uneven filling of the orbitals or slight distortion can give a site a gradient or an asymmetry that the structure's symmetry forbids."], "caution": "The crystal's structure or ground state is in some doubt; see the notes after the results.", "values": {"sites": {"Ir": {"isomer_shift_mm_per_s": 1.24, "quadrupole_splitting_mm_per_s": 5.26, "Vzz_1e21_V_per_m2": 34.1, "asymmetry": 0, "Vzz_axis": "along c", "contact_hyperfine_field_T": null}}}, "structure": {"cell": {"a": 4.363, "c": 15.419}, "sites": [["La", "3a", 0, 0, 0], ["Ir", "3a", 0, 0, 0.1941], ["Zn", "3a", 0, 0, 0.8009], ["Al", "3a", 0, 0, 0.5251]], "relaxed_in": "r²SCAN", "starting_structure": "a calculated one from the Alexandria database"}, "ground_state": {"method": "r²SCAN", "program": "dft", "energy_above_hull_meV_per_atom": 68, "magnetic_order": "ferromagnetic", "kind_of_order_is_decided_in_this_method": false}, "notes_on_the_results": {"notes": ["The parameters are for atoms at rest. Velocities are for the γ ray of 73 keV. The splitting has the sign of eQVzz, for the ground level's tabulated quadrupole moment Q of +751 mb (Stone, IAEA, INDC(NDS)-0833, 2021).", "At Ir the calculation gives a contact hyperfine field of +2.8 T, counted as positive along the crystal's net spin moment.", "By Löwdin's projections in the DFT code, Ir's d orbitals hold 8.29 electrons, and dxy + dx²−y² − (dxz + dyz)/2 − dz² is −0.02, with z along the axis of Vzz. These counts move charge from anions to cations, so they compare only between sites with like neighbours, and to about 0.03 electron. A positive imbalance makes Vzz more positive, but uneven p orbitals, which aren't counted, often outweigh it.", "The isomer shift is against Ir metal, from the density at the nucleus by a straight line that is fitted to the measured shifts of 7 sites. So few sites make the known error itself unsure, and five of them are complex ions, which we calculated in salts of our own choice.", "The remaining notes are on the crystal's structure and ground state.", "The magnetic order is undecided, since the lowest states are too close to rank with confidence. DFT often gives a metal weak moments that the real one lacks, so this one's may not be real."]}, "run_times": {"this_property": ["r²SCAN single point with electric field gradients (4 atoms, 16,000 k-points, spin-polarised): 4.7 min on 16 vCPUs (Intel Xeon).", "r²SCAN single point with electric field gradients on a coarser k-mesh as a check (4 atoms, 5,400 k-points, spin-polarised): 6.5 min on 4 vCPUs (Intel Xeon).", "r²SCAN single point (4 atoms, 2,560 k-points, spin-polarised): 36 s on 16 vCPUs (AMD EPYC).", "Together these used 1.8 vCPU-hours."]}}